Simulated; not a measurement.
{"subject": "Diffusion of Ca along the coincidence interface of Mo(001) with TiN(001)", "series": ["Solutes and the host's own atoms diffusing along the coincidence interface of Mo(001) with TiN(001), in which the moving element changes", "Diffusion of Ca along interfaces of Mo (bcc), in which the liner or cap changes"], "method": "Plane-wave PAW r²SCAN, at a cutoff of 510 eV, with no spin–orbit coupling, zero-point energy, tunnelling or entropy. The periodic cell has 146 sites and one defect, 8.9 Å from its images. Its size is fixed, as are the atoms at its second interface, 15.0 Å away through the Mo and 8.6 Å on the other side. The perfect crystal's cell has 128 sites, and meshes that are about as dense. A learned potential proposed the defect's forms and the hops between them, some of several atoms at once, from 4.5 Å into the Mo, where heights are negative, to 1.0 Å beyond the interface. The guest wasn't tried on the sites of the TiN or inside that, where it may lie lower. An optimiser of ours then relaxed on r²SCAN's forces the forms that might be lowest, and the forms and saddles of the lowest routes, aiming at 0.03 eV/Å, on 5 k-points and with a Gaussian smearing of 0.25 eV. Those runs had no spin. It passed by those of the host's hops that the potential, corrected by the case's DFT results, put about 0.3 eV or more under their route's top. For some lesser hop it found only a path that stays under the route's top, and no saddle. Hops in which atoms pass from site to site in a ring round the cell were left out. Each relaxed hop was traced from end to end, in steps that move no atom by more than about 1 Å, so a short one may have no points but its ends and its top. No frequencies were calculated. Each energy is a single point on 33 k-points, with a search for lower electronic states, extrapolated from a smearing of 0.15 eV. There the program solves a few k-points and interpolates to the rest, and the search's trials take a coarser mesh. The other methods are such single points on r²SCAN's deciding structures, on 33 k-points, scaled to their own volume of Mo: PBEsol (480 eV, lengths × 0.9932) and RPBE (480 eV, lengths × 1.008). Lengths, charges and moments are r²SCAN's. A route is a chain of hops that carries Ca on without end, at least partly along the named direction, and its migration barrier is its highest point over that defect's lowest form. A guest and its vacancy or extra atom travel together, within about half the cell's width, so routes on which they part are left out. Each activation energy counts from the lowest state in its own cell, so where the interface binds the mover it can have a higher one than the crystal and still carry more. An activation energy adds the cost of forming that defect from the lowest state of Ca in the same cell, with the host's atoms taken from or given to the perfect crystal.", "known_errors": "In random cases without a gap, a second search, twice as hard and on another potential, changed the easiest direction's value by 0.03 eV on average (2% of the mean value), and by over 0.1 eV in 4 of 32, and the other direction's by 0.02 eV on average (1% of the mean value), and by over 0.1 eV in 3 of 32. In tests, mostly of metals' grain boundaries, a new search in a cell of about twice the area changed the easiest direction's value by 0.15 eV on average (8% of the mean value), and by over 0.1 eV in 7 of 12, and the other direction's by 0.13 eV on average (6% of the mean value), and by over 0.1 eV in 3 of 11. One ordered boundary or interface at 0 K isn't a real one, which is more disordered and has many routes.", "lab_check": "This sort missed its lab check, of activation energies along wires' interfaces. Differences between liners or caps were off by 0.39 eV, or 128% of their measured size. Real liners and caps are often amorphous, and ours are crystals.", "clean_interface": {"method": "r²SCAN", "surface_cells_of_wire_and_partner": [8, 9], "angle_between_their_shortest_lattice_vectors_deg": 45.0, "wire_strain_percent": 0, "partner_principal_strains_percent": [-0.7, -0.7], "wire_thickness_A": 15.0, "partner_thickness_A": 8.7, "wire_atoms_in_a_full_layer": 8, "wire_atoms_added_at_the_interface": 2, "wires_outer_layers": [{"atoms": 10, "spacing_from_the_partners_first_layer_A": 2.23}], "pairs_across_the_interface": {"Mo-N": {"shortest_A": 2.03, "within_2.7_A": {"pairs_per_nm2": 11.3, "mean_A": 2.19}}, "Mo-Ti": {"shortest_A": 2.56, "within_3.77_A": {"pairs_per_nm2": 46.6, "mean_A": 3.04}}}, "work_of_separation_J_m2": 2.38, "parted_face": "The faces keep the interface's own arrangement or number of atoms, so they aren't both perfect.", "work_of_adhesion_against_a_perfect_face_J_m2": 2.26, "work_of_parting_one_layer_within_the_wire_J_m2": 4.89, "found_by": "learned potentials' searches over translations and the number of the wire's atoms, with the lowest forms relaxed in r²SCAN. The orientation and termination were chosen, and the interface was kept sharp."}, "doubts": ["Some of these results are doubtful; see the notes after them."], "in_the_perfect_crystal": [{"defect": "Ca on a site", "searched": {"PET-MAD": {"starts": 5, "forms": 1}, "r²SCAN": {"forms": 1}}, "forms": [{"form": "A", "Ca": {"neighbours_A": {"Mo": [2.81, 2.81, 2.81, 2.81, 2.81, 2.81, 2.81, 2.81, 3.17, 3.17, 3.17, 3.17, 3.17, 3.17]}, "next_atom_beyond_those_A": 4.47, "Voronoi_volume_A3": 16.8, "from_the_nearest_Mo_site_A": 0.0, "Bader_charge_e": 1.05}, "over_the_lowest_form_eV": {"r²SCAN": 0.0}}], "lowest_form_over_the_lowest_state_of_Ca_here_eV": {"r²SCAN": 0.0, "PBEsol": 0.0, "RPBE": 0.0}}, {"defect": "Ca in place of Mo, with one Mo vacancy", "searched": {"PET-MAD": {"starts": 25, "forms": 6, "paths": 15}, "r²SCAN": {"forms": 2, "paths": 2}}, "forms": [{"form": "A", "Ca": {"neighbours_A": {"Mo": [2.76, 2.76, 2.76, 2.97, 2.97, 2.97, 2.99, 2.99, 3.0, 3.2, 3.42, 3.42, 3.42]}, "next_atom_beyond_those_A": 4.02, "Voronoi_volume_A3": 19.8, "from_the_nearest_Mo_site_A": 0.49, "Bader_charge_e": 1.12}, "emptiest_Mo_site_before_it_was_emptied": {"neighbours_A": {"Mo": [2.73, 2.73, 2.73, 2.73, 2.73, 2.73, 2.73, 2.73, 3.15, 3.15, 3.15, 3.15, 3.15, 3.15]}, "next_atom_beyond_those_A": 4.46, "Voronoi_volume_A3": 15.6}, "nearest_atom_to_that_site_now_A": 2.24, "Ca_to_that_A": 2.24, "over_the_lowest_form_eV": {"r²SCAN": 0.0}}, {"form": "B", "Ca": {"neighbours_A": {"Mo": [2.81, 2.81, 2.81, 2.81, 2.81, 2.81, 2.82, 2.82, 3.16, 3.16, 3.16, 3.16, 3.18, 3.18]}, "next_atom_beyond_those_A": 4.45, "Voronoi_volume_A3": 16.8, "from_the_nearest_Mo_site_A": 0.02, "Bader_charge_e": 1.05}, "emptiest_Mo_site_before_it_was_emptied": {"neighbours_A": {"Mo": [2.73, 2.73, 2.73, 2.73, 2.73, 2.73, 2.73, 2.73, 3.15, 3.15, 3.15, 3.15, 3.15, 3.15]}, "next_atom_beyond_those_A": 4.46, "Voronoi_volume_A3": 15.6}, "nearest_atom_to_that_site_now_A": 2.66, "Ca_to_that_A": 4.44, "over_the_lowest_form_eV": {"r²SCAN": 0.66}}], "lowest_form_over_the_lowest_state_of_Ca_here_eV": {"r²SCAN": 2.42, "PBEsol": 2.43, "RPBE": 2.16}, "main_hops": [{"hop": 1, "between_forms": ["A", "A"], "atoms_that_move_A": [["Ca", 1.75]], "Ca_at_the_top": {"neighbours_A": {"Mo": [2.78, 2.78, 2.78, 2.78, 2.78, 2.79]}, "next_atom_beyond_those_A": 3.4, "Voronoi_volume_A3": 20.9, "Bader_charge_e": 1.13}, "top_over_its_two_ends_eV": {"r²SCAN": [0.24, 0.24]}, "top_over_the_lowest_form_eV": {"r²SCAN": 0.24}}, {"hop": 2, "between_forms": ["A", "B"], "atoms_that_move_A": [["Mo", 2.62]], "Mo_at_the_top": {"neighbours_A": {"Mo": [2.61, 2.69, 2.69, 2.72, 2.72, 2.8, 3.13, 3.14], "Ca": [3.08]}, "next_atom_beyond_those_A": 3.62, "Voronoi_volume_A3": 19.2, "Bader_charge_e": 0.02}, "top_over_its_two_ends_eV": {"r²SCAN": [1.67, 1.01]}, "top_over_the_lowest_form_eV": {"r²SCAN": 1.67}}], "lowest_route_in_any_direction": {"hops_in_a_repeat": 7, "repeat_A": 2.74, "highest_hop": 2, "migration_barrier_eV": {"r²SCAN": 1.67, "PBEsol": 1.55, "RPBE": 1.52}}}, {"defect": "Ca as an interstitial, or on a site beside an interstitial Mo atom", "not_calculated": "The learned potential put this defect's forms, and any routes that it found, over 1 eV above another's."}], "at_the_interface": [{"defect": "Ca on a site", "searched": {"PET-MAD": {"starts": 29, "forms": 13}, "r²SCAN": {"forms": 2}}, "forms": [{"form": "A", "Ca": {"height_A": -1.19, "neighbours_A": {"N": [2.37]}, "next_atom_beyond_those_A": 2.96, "Voronoi_volume_A3": 19.2, "from_the_nearest_Mo_site_A": 0.09, "Bader_charge_e": 1.24}, "over_the_lowest_form_eV": {"r²SCAN": 0.0}}], "lowest_form_over_the_lowest_state_of_Ca_here_eV": {"r²SCAN": 0.0, "PBEsol": 0.0, "RPBE": 0.0}}, {"defect": "Ca in place of Mo, with one Mo vacancy", "searched": {"PET-MAD": {"starts": 197, "forms": 156, "paths": 281}, "r²SCAN": {"forms": 32, "paths": 11, "further_tops_looked_at": 24}}, "forms": [{"form": "A", "Ca": {"height_A": -1.87, "neighbours_A": {"N": [3.01], "Mo": [3.03, 3.11, 3.11, 3.18, 3.19, 3.33, 3.37, 3.42, 3.42, 3.45, 3.45, 3.6], "Ti": [3.51, 3.51]}, "next_atom_beyond_those_A": 3.86, "Voronoi_volume_A3": 23.7, "from_the_nearest_Mo_site_A": 1.24, "Bader_charge_e": 1.31}, "emptiest_Mo_site_before_it_was_emptied": {"height_A": -3.08, "neighbours_A": {"Mo": [2.52, 2.58, 2.69, 2.69, 2.74, 2.8, 2.91, 2.91, 3.08, 3.15, 3.15, 3.19, 3.19]}, "next_atom_beyond_those_A": 4.11, "Voronoi_volume_A3": 15.9}, "nearest_atom_to_that_site_now_A": 1.29, "Ca_to_that_A": 1.29, "over_the_lowest_form_eV": {"r²SCAN": 0.0}}, {"form": "B", "Ca": {"height_A": -1.13, "neighbours_A": {"N": [2.39, 3.21], "Ti": [2.82, 3.1], "Mo": [2.83, 2.94, 3.0, 3.05, 3.06, 3.2, 3.24]}, "next_atom_beyond_those_A": 3.3, "Voronoi_volume_A3": 19.3, "from_the_nearest_Mo_site_A": 0.22, "Bader_charge_e": 1.2}, "emptiest_Mo_site_before_it_was_emptied": {"height_A": -0.82, "neighbours_A": {"N": [2.03]}, "next_atom_beyond_those_A": 2.51, "Voronoi_volume_A3": 15.1}, "nearest_atom_to_that_site_now_A": 1.69, "Ca_to_that_A": 2.4, "host_atoms_well_off_their_sites": 1, "over_the_lowest_form_eV": {"r²SCAN": 0.3}}, {"form": "C", "Ca": {"height_A": -1.13, "neighbours_A": {"N": [2.37]}, "next_atom_beyond_those_A": 2.85, "Voronoi_volume_A3": 19.3, "from_the_nearest_Mo_site_A": 0.17, "Bader_charge_e": 1.2}, "emptiest_Mo_site_before_it_was_emptied": {"height_A": -0.82, "neighbours_A": {"N": [2.04]}, "next_atom_beyond_those_A": 2.52, "Voronoi_volume_A3": 15.1}, "nearest_atom_to_that_site_now_A": 1.74, "Ca_to_that_A": 2.45, "host_atoms_well_off_their_sites": 1, "over_the_lowest_form_eV": {"r²SCAN": 0.3}}, {"form": "D", "Ca": {"height_A": -1.13, "neighbours_A": {"N": [2.38], "Ti": [2.83, 3.11], "Mo": [2.84, 2.93, 2.99, 3.04, 3.05, 3.19, 3.22]}, "next_atom_beyond_those_A": 3.26, "Voronoi_volume_A3": 19.3, "from_the_nearest_Mo_site_A": 0.18, "Bader_charge_e": 1.2}, "emptiest_Mo_site_before_it_was_emptied": {"height_A": -0.82, "neighbours_A": {"N": [2.03]}, "next_atom_beyond_those_A": 2.51, "Voronoi_volume_A3": 15.1}, "nearest_atom_to_that_site_now_A": 1.69, "Ca_to_that_A": 2.44, "host_atoms_well_off_their_sites": 1, "over_the_lowest_form_eV": {"r²SCAN": 0.33}}, {"form": "E", "Ca": {"height_A": -1.1, "neighbours_A": {"N": [2.3], "Mo": [2.54, 2.77], "Ti": [3.02]}, "next_atom_beyond_those_A": 3.02, "Voronoi_volume_A3": 18.8, "from_the_nearest_Mo_site_A": 0.28, "Bader_charge_e": 1.11}, "emptiest_Mo_site_before_it_was_emptied": {"height_A": -1.83, "neighbours_A": {"Ti": [2.56], "Mo": [2.6, 2.61, 2.61, 2.61, 2.74, 2.86, 2.86, 2.86, 2.86]}, "next_atom_beyond_those_A": 3.54, "Voronoi_volume_A3": 15.3}, "nearest_atom_to_that_site_now_A": 2.37, "Ca_to_that_A": 4.65, "over_the_lowest_form_eV": {"r²SCAN": 1.4}}], "lowest_form_over_the_lowest_state_of_Ca_here_eV": {"r²SCAN": 0.73, "PBEsol": 0.68, "RPBE": 0.56}, "main_hops": [{"hop": 1, "between_forms": ["B", "E"], "atoms_that_move_A": [["Mo", 2.57], ["Ca", 2.42], ["Mo", 1.39]], "Ca_at_the_top": {"height_A": -1.12, "neighbours_A": {"N": [2.34], "Mo": [2.52]}, "next_atom_beyond_those_A": 2.9, "Voronoi_volume_A3": 19.9, "Bader_charge_e": 1.15}, "top_over_its_two_ends_eV": {"r²SCAN": [1.41, 0.3]}, "top_over_the_lowest_form_eV": {"r²SCAN": 1.7}}, {"hop": 2, "between_forms": ["one that isn't listed", "one that isn't listed"], "atoms_that_move_A": [["Mo", 2.1], ["Mo", 2.06], ["Mo", 1.1], ["Ca", 0.96]], "Ca_at_the_top": {"height_A": -1.1, "neighbours_A": {"N": [2.48, 2.77], "Mo": [2.74, 2.89, 2.96, 3.03, 3.06, 3.07], "Ti": [2.76, 2.9]}, "next_atom_beyond_those_A": 3.32, "Voronoi_volume_A3": 18.3, "Bader_charge_e": 1.15}, "top_over_the_lowest_form_eV": {"r²SCAN": 1.89}}, {"hop": 3, "between_forms": ["one that isn't listed", "one that isn't listed"], "atoms_that_move_A": [["Mo", 2.1], ["Mo", 2.04], ["Mo", 1.14], ["Ca", 0.95]], "Ca_at_the_top": {"height_A": -1.1, "neighbours_A": {"N": [2.48, 2.77], "Mo": [2.74, 2.9, 2.96, 3.03, 3.07, 3.08], "Ti": [2.77, 2.89]}, "next_atom_beyond_those_A": 3.32, "Voronoi_volume_A3": 18.3, "Bader_charge_e": 1.16}, "top_over_the_lowest_form_eV": {"r²SCAN": 1.9}}, {"hop": 4, "between_forms": ["C", "D"], "atoms_that_move_A": [["Mo", 2.51], ["Mo", 2.33], ["Mo", 1.72], ["Mo", 1.1]], "Mo_at_the_top": {"height_A": -0.86, "neighbours_A": {"N": [2.17, 2.83], "Mo": [2.48, 2.63, 2.71, 2.91, 2.95], "Ti": [2.66, 2.7]}, "next_atom_beyond_those_A": 3.36, "Voronoi_volume_A3": 15.8, "Bader_charge_e": 0.06}, "top_over_its_two_ends_eV": {"r²SCAN": [1.6, 1.58]}, "top_over_the_lowest_form_eV": {"r²SCAN": 1.9}}], "lowest_route_along_[010]": {"hops_in_a_repeat": 15, "repeat_A": {"[010]": 6.3, "[-100]": 6.3}, "highest_hop": 4, "migration_barrier_eV": {"r²SCAN": 1.9, "PBEsol": 1.91, "RPBE": 1.93}}, "lowest_route_along_[-100]": {"hops_in_a_repeat": 15, "repeat_A": {"[010]": 6.3, "[-100]": 6.3}, "highest_hop": 4, "migration_barrier_eV": {"r²SCAN": 1.9, "PBEsol": 1.91, "RPBE": 1.93}}}, {"defect": "Ca as an interstitial, or on a site beside an interstitial Mo atom", "not_calculated": "The learned potential put this defect's forms, and any routes that it found, over 1 eV above another's."}], "result": {"in the perfect crystal": {"carried_in_r²SCAN_by": "Ca in place of Mo, with one Mo vacancy", "activation_energy_eV": {"r²SCAN": 4.1, "PBEsol": 3.98, "RPBE": 3.67}}, "along [010]": {"carried_in_r²SCAN_by": "Ca in place of Mo, with one Mo vacancy", "activation_energy_eV": {"r²SCAN": 2.63, "PBEsol": 2.59, "RPBE": 2.49}}, "along [-100]": {"carried_in_r²SCAN_by": "Ca in place of Mo, with one Mo vacancy", "activation_energy_eV": {"r²SCAN": 2.63, "PBEsol": 2.59, "RPBE": 2.49}}, "segregation_energy_eV_negative_if_bound": {"r²SCAN": -2.53, "PBEsol": -2.32, "RPBE": -2.39}, "easiest_top_over_the_lowest_state_in_the_perfect_crystal_eV": {"r²SCAN": 0.1, "PBEsol": 0.27, "RPBE": 0.1}, "easiest_direction_less_the_perfect_crystal_eV": {"r²SCAN": -1.46, "PBEsol": -1.39, "RPBE": -1.19}, "agreement": "The methods agree on the sign. In r²SCAN, PBEsol and RPBE the activation energy is lower along the interface. They span 0.27 eV, or 18% of the largest.", "with_the_segregation_energy_counted": {"about": "That difference plus the segregation energy is the change in the activation energy of the flux of Ca, while it's dilute and in equilibrium with the perfect crystal. A strongly bound one soon fills its sites, and then gains less.", "easiest_direction_less_the_perfect_crystal_eV": {"r²SCAN": -3.99, "PBEsol": -3.71, "RPBE": -3.58}, "agreement": "The methods agree on the sign. In r²SCAN, PBEsol and RPBE that flux has a lower activation energy along the interface. They span 0.41 eV, or 10% of the largest."}, "log10_rates": {"about": "The common logarithm of (kT/h) exp(−E/kT), per second, with that activation energy as E. The prefactor is assumed, and entropies and correlation are left out, so it may be off by a few powers of ten.", "at_100_C": {"easiest direction": {"r²SCAN": -22.6, "PBEsol": -22.1, "RPBE": -20.7, "spread": 1.9}, "perfect crystal": {"r²SCAN": -42.5, "PBEsol": -40.9, "RPBE": -36.7, "spread": 5.8}}, "at_400_C": {"easiest direction": {"r²SCAN": -6.5, "PBEsol": -6.2, "RPBE": -5.5, "spread": 1.0}, "perfect crystal": {"r²SCAN": -17.5, "PBEsol": -16.7, "RPBE": -14.3, "spread": 3.2}}}}, "structures": {"of": "Ca in place of Mo, with one Mo vacancy, at the interface, relaxed in r²SCAN", "cell_A": [[6.3013, 6.3013, 0.0], [-6.3013, 6.3013, 0.0], [-0.3913, -0.3913, 23.6406]], "interface_at_z_A": 11.82, "symbols": "Ti N Ti N Ti N Ti N Ti N Ti N Ti N Ti N Ti N Mo Mo Mo Mo Mo Mo Mo Mo Ti N Ti N Ti N Ti N Ti N Ti N Ti N Ti N Ti N Ti N Ti N Ti N Ti N Ti N Ti N Ti N Ti N Ti N Ti N Ti N Ti N Ti N Ti N Ti N Ti N Ti N Ti N Mo Mo Mo Mo Mo Mo Mo Mo Mo Mo Mo Mo Mo Mo Mo Mo Mo Mo Mo Mo Mo Mo Mo Mo Mo Mo Mo Mo Mo Mo Mo Mo Mo Mo Mo Mo Mo Mo Mo Mo Mo Mo Mo Mo Mo Mo Mo Mo Mo Mo Mo Mo Mo Mo Mo Mo Mo Mo Mo Mo Mo Mo Mo Mo Ca", "lowest_form_A": [[6.43, -4.07, 19.22], [6.33, -6.25, 19.46], [2.11, 0.07, 19.35], [2.19, -2.01, 19.34], [4.27, -2.09, 19.35], [4.25, -4.17, 19.46], [10.57, 0.07, 19.35], [10.54, -2.02, 19.36], [6.41, 4.2, 19.25], [6.34, 2.15, 19.35], [8.4, 2.21, 19.25], [8.48, 0.04, 19.36], [8.42, -2.08, 19.26], [2.19, 2.15, 19.35], [4.27, 2.18, 19.27], [4.27, 0.07, 19.15], [6.38, 0.07, 19.27], [6.35, -2.0, 19.35], [5.86, 5.15, 21.56], [5.78, -4.72, 21.58], [9.35, 1.66, 21.56], [2.71, -1.48, 21.5], [2.71, 1.81, 21.5], [9.28, -1.22, 21.51], [6.01, -1.49, 21.5], [6.02, 1.83, 21.51], [6.37, 2.17, 12.78], [6.35, 0.05, 12.92], [8.4, 0.0, 13.0], [8.43, -2.07, 12.94], [4.2, 4.21, 13.0], [4.25, 2.15, 12.92], [4.28, 0.08, 12.99], [4.25, -2.06, 13.02], [6.39, -2.09, 12.99], [6.34, -4.16, 12.87], [8.4, -4.11, 12.99], [2.14, 0.05, 13.02], [2.11, -2.09, 12.98], [8.48, 2.13, 12.89], [4.29, -4.16, 12.98], [10.53, 0.03, 13.04], [6.34, -6.21, 12.98], [6.33, 4.28, 12.89], [6.35, 0.07, 15.04], [6.34, -2.05, 15.07], [8.44, -2.05, 15.08], [2.15, 2.15, 15.07], [4.26, 2.16, 15.04], [4.25, 0.05, 15.06], [4.25, -2.05, 15.04], [4.24, -4.15, 15.09], [6.34, -4.16, 15.08], [0.04, 0.05, 15.09], [2.14, 0.05, 15.04], [2.15, -2.05, 15.06], [8.45, 2.15, 15.06], [8.45, 0.05, 15.06], [10.54, 0.04, 15.07], [10.55, -2.05, 15.06], [6.35, 4.25, 15.06], [6.36, 2.16, 15.02], [6.33, -2.03, 17.19], [6.35, -4.15, 17.18], [2.17, 2.14, 17.19], [2.14, 0.06, 17.21], [4.24, 0.05, 17.2], [4.25, -2.06, 17.2], [4.25, -4.16, 17.25], [10.56, 0.06, 17.23], [6.34, -6.25, 17.25], [6.35, 4.26, 17.18], [2.17, -2.02, 17.19], [8.46, 2.16, 17.18], [8.48, 0.06, 17.21], [8.45, -2.04, 17.19], [10.56, -2.01, 17.21], [4.26, 2.16, 17.18], [6.35, 2.15, 17.2], [6.36, 0.06, 17.18], [1.27, 0.2, 23.03], [7.55, -2.95, 23.0], [4.4, -2.93, 23.03], [4.39, 0.2, 22.95], [4.4, 3.33, 22.99], [10.69, 0.19, 23.18], [7.53, 0.2, 22.98], [7.54, 3.34, 23.0], [3.23, 2.17, 0.97], [9.51, -0.99, 0.98], [6.37, -0.97, 0.97], [6.36, 2.16, 0.97], [6.38, 5.31, 1.0], [6.38, -4.12, 0.99], [9.51, 2.18, 1.0], [3.23, -0.97, 0.98], [4.8, 3.74, 2.52], [11.1, 0.6, 2.58], [7.94, 0.6, 2.51], [7.95, 3.75, 2.54], [1.66, 0.6, 2.53], [7.95, -2.55, 2.54], [4.8, -2.54, 2.53], [4.8, 0.6, 2.51], [9.53, 2.18, 4.14], [3.23, -0.97, 4.12], [6.38, 5.33, 4.14], [6.39, -4.11, 4.13], [6.38, -0.96, 4.13], [6.38, 2.18, 4.13], [3.23, 2.19, 4.13], [9.53, -0.97, 4.12], [4.82, -2.54, 5.67], [4.8, 0.61, 5.68], [1.66, 0.63, 5.67], [7.97, -2.53, 5.73], [7.96, 0.6, 5.67], [7.97, 3.77, 5.69], [4.8, 3.76, 5.67], [11.11, 0.61, 5.68], [6.42, -0.96, 7.3], [6.4, 2.2, 7.23], [3.24, 2.22, 7.31], [9.53, -0.97, 7.28], [9.51, 2.2, 7.26], [3.24, -0.96, 7.26], [6.4, 5.32, 7.26], [6.43, -4.07, 7.27], [8.02, 0.58, 8.76], [8.13, 3.93, 8.88], [4.78, 3.81, 8.76], [11.16, 0.66, 8.72], [4.94, -2.67, 8.76], [4.74, 0.54, 8.78], [1.52, 0.74, 8.76], [9.02, 2.05, 10.77], [2.3, -0.04, 10.99], [6.25, 4.82, 10.77], [6.04, -4.46, 10.63], [6.13, -0.14, 10.8], [6.54, 2.34, 10.05], [4.06, 1.94, 10.8], [10.4, -0.1, 10.97], [4.15, -1.89, 10.99], [8.13, -2.37, 9.95]], "top_of_the_easiest_route_A": [[6.43, -4.07, 19.22], [6.33, -6.25, 19.46], [2.11, 0.07, 19.35], [2.19, -2.01, 19.34], [4.27, -2.09, 19.35], [4.25, -4.17, 19.46], [10.57, 0.07, 19.35], [10.54, -2.02, 19.36], [6.41, 4.2, 19.25], [6.34, 2.15, 19.35], [8.4, 2.21, 19.25], [8.48, 0.04, 19.36], [8.42, -2.08, 19.26], [2.19, 2.15, 19.35], [4.27, 2.18, 19.27], [4.27, 0.07, 19.15], [6.38, 0.07, 19.27], [6.35, -2.0, 19.35], [5.86, 5.15, 21.56], [5.78, -4.72, 21.58], [9.35, 1.66, 21.56], [2.71, -1.48, 21.5], [2.71, 1.81, 21.5], [9.28, -1.22, 21.51], [6.01, -1.49, 21.5], [6.02, 1.83, 21.51], [6.36, 2.2, 12.92], [6.37, 0.05, 12.95], [8.42, 0.07, 13.04], [8.44, -2.0, 12.89], [4.35, 4.28, 13.03], [4.24, 2.22, 12.89], [4.34, 0.11, 12.99], [4.23, -1.97, 12.82], [6.3, -2.05, 13.14], [6.32, -4.09, 12.85], [8.35, -4.04, 13.09], [2.18, 0.18, 12.97], [2.13, -1.97, 12.93], [8.45, 2.2, 12.96], [4.25, -4.07, 12.87], [10.56, 0.1, 12.98], [6.36, -6.14, 12.9], [6.38, 4.34, 12.89], [6.36, 0.1, 15.08], [6.34, -2.02, 15.1], [8.46, -2.01, 15.09], [2.15, 2.19, 15.12], [4.26, 2.19, 15.06], [4.25, 0.09, 15.05], [4.22, -2.0, 15.04], [4.24, -4.11, 15.04], [6.32, -4.14, 15.11], [0.06, 0.1, 15.06], [2.16, 0.11, 15.03], [2.16, -2.0, 15.04], [8.45, 2.19, 15.04], [8.46, 0.1, 15.08], [10.56, 0.11, 15.04], [10.56, -2.0, 15.09], [6.38, 4.32, 15.07], [6.36, 2.2, 15.04], [6.33, -2.01, 17.17], [6.35, -4.13, 17.19], [2.17, 2.16, 17.18], [2.14, 0.07, 17.2], [4.24, 0.06, 17.19], [4.25, -2.04, 17.2], [4.25, -4.14, 17.26], [10.56, 0.08, 17.22], [6.34, -6.23, 17.26], [6.36, 4.28, 17.18], [2.18, -2.0, 17.2], [8.46, 2.18, 17.18], [8.49, 0.08, 17.21], [8.46, -2.02, 17.2], [10.56, -1.99, 17.21], [4.26, 2.19, 17.19], [6.35, 2.17, 17.18], [6.36, 0.08, 17.2], [1.26, 0.17, 23.03], [7.54, -2.98, 22.99], [4.4, -2.96, 23.03], [4.39, 0.16, 22.94], [4.39, 3.3, 22.98], [10.68, 0.16, 23.17], [7.52, 0.17, 22.98], [7.54, 3.31, 22.99], [3.22, 2.11, 0.97], [9.5, -1.05, 0.97], [6.36, -1.02, 0.97], [6.35, 2.11, 0.96], [6.37, 5.25, 0.99], [6.37, -4.18, 0.99], [9.49, 2.12, 0.99], [3.22, -1.03, 0.97], [4.78, 3.66, 2.52], [11.09, 0.52, 2.57], [7.93, 0.52, 2.51], [7.94, 3.67, 2.52], [1.65, 0.52, 2.53], [7.94, -2.63, 2.52], [4.79, -2.62, 2.53], [4.79, 0.52, 2.5], [9.52, 2.07, 4.13], [3.22, -1.08, 4.12], [6.37, 5.22, 4.12], [6.37, -4.23, 4.12], [6.36, -1.08, 4.14], [6.36, 2.07, 4.11], [3.21, 2.07, 4.13], [9.51, -1.08, 4.12], [4.81, -2.67, 5.68], [4.8, 0.47, 5.67], [1.64, 0.47, 5.68], [7.94, -2.67, 5.68], [7.94, 0.47, 5.65], [7.94, 3.62, 5.66], [4.78, 3.63, 5.68], [11.1, 0.49, 5.68], [6.38, -1.11, 7.31], [6.34, 2.02, 7.23], [3.22, 2.0, 7.28], [9.51, -1.1, 7.26], [9.5, 2.03, 7.26], [3.25, -1.16, 7.28], [6.38, 5.17, 7.24], [6.38, -4.26, 7.24], [8.04, 0.51, 8.71], [7.93, 3.58, 8.75], [4.69, 3.75, 8.82], [11.23, 0.53, 8.78], [4.82, -2.8, 8.87], [4.67, 0.4, 8.79], [1.58, 0.29, 8.82], [7.96, -2.87, 8.82], [8.53, 2.1, 10.88], [2.71, 0.82, 10.96], [6.52, 4.81, 10.68], [6.35, -4.38, 10.52], [6.03, 2.13, 10.12], [10.27, -0.16, 10.92], [3.46, -1.67, 10.58], [9.39, -2.8, 10.87], [6.64, -0.88, 10.68]]}, "notes_on_the_results": {"doubts": ["For Ca in place of Mo, with one Mo vacancy, at the interface: its highest hop along [010] moves 4 atoms at once, by 7.7 Å in all, in a cell only 8.9 Å wide, so its barrier may depend on that width.", "For Ca in place of Mo, with one Mo vacancy, at the interface: its highest hop along [-100] moves 4 atoms at once, by 7.7 Å in all, in a cell only 8.9 Å wide, so its barrier may depend on that width."]}, "run_times": ["search for forms and paths on the learned potential PET-MAD, 21 runs (127 to 146 atoms): 1 to 5,602 s each on 8 vCPUs (AMD EPYC 9755).", "search for forms and paths on the learned potential PET-MAD, 4 runs (145 to 147 atoms): 1 to 9,431 s each on 16 vCPUs (AMD EPYC 9755, Intel Xeon 6975P-C).", "force constants on the learned potential PET-MAD, from which DFT's optimiser starts, 12 runs (145 to 146 atoms): 50 to 666 s each on 8 vCPUs (AMD EPYC 9755).", "r²SCAN relaxations of forms, paths and saddles in the DFT code, 17 runs (145 to 146 atoms): 15 to 452 s each on one H100.", "r²SCAN single point, with a search for lower electronic states, in the DFT code, 22 runs (127 to 146 atoms): 40 to 63 s each on one H100.", "PBEsol stresses of the perfect crystal, for its lattice, in the DFT code (1 atoms): 5 s on 16 vCPUs (AMD EPYC).", "PBEsol single point, with a search for lower electronic states, in the DFT code, 14 runs (127 to 146 atoms): 25 to 49 s each on one H100.", "RPBE stresses of the perfect crystal, for its lattice, in the DFT code (1 atoms): 4 s on 16 vCPUs (AMD EPYC).", "RPBE single point, with a search for lower electronic states, in the DFT code, 14 runs (127 to 146 atoms): 20 to 44 s each on one H100.", "r²SCAN single point, with a search for lower electronic states, in the DFT code (146 atoms): 46 s on one H200.", "PBEsol single point, with a search for lower electronic states, in the DFT code (146 atoms): 37 s on one H200.", "RPBE single point, with a search for lower electronic states, in the DFT code (146 atoms): 33 s on one H200.", "r²SCAN relaxations of forms, paths and saddles in the DFT code, 5 runs (127 to 128 atoms): 920 to 1,735 s each on 8 vCPUs (AMD EPYC 9755).", "r²SCAN single point, with a search for lower electronic states, in the DFT code (128 atoms): 387 s on 16 vCPUs (AMD EPYC).", "PBEsol single point, with a search for lower electronic states, in the DFT code (128 atoms): 217 s on 16 vCPUs (AMD EPYC).", "RPBE single point, with a search for lower electronic states, in the DFT code (128 atoms): 160 s on 16 vCPUs (AMD EPYC)."]}